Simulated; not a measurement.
{"formula": "C16H14FeN6S4", "space_group": "P-1", "property": "band gap", "method": {"name": "HSE06, without phonons or spin–orbit coupling", "program": "dft", "known_error": "In our tests on 44 magnetic insulators of 3d metals, HSE06 missed the measured gap, mostly an edge of absorption, by 0.7 eV on average, and was usually too wide."}, "notes": ["HSE06 can open a false gap in a magnetic chalcogenide, pnictide or intermetallic compound of V, Cr, Fe, Co or Ni that is really a metal, or make a real gap far too wide: in one of our tests three times the measured one.", "Coordinates of k are in the reciprocal axes of the conventional cell.", "The remaining notes are on the crystal's structure and ground state.", "r²SCAN+rVV10 can choose the wrong magnetic order, or give one to a crystal that really has none."], "caution": "The crystal's structure or ground state is in some doubt; see the notes after the results.", "structure": {"cell": {"a": 5.664, "b": 9.022, "c": 10.509, "alpha": 105.32, "beta": 102.64, "gamma": 102.81}, "sites": [["Fe", "1a", 0, 0, 0], ["C", "2i", 0.0233, 0.4214, 0.7926], ["C", "2i", 0.039, 0.9062, 0.7002], ["C", "2i", 0.1047, 0.4932, 0.2724], ["C", "2i", 0.3438, 0.801, 0.2887], ["C", "2i", 0.3608, 0.5633, 0.3479], ["C", "2i", 0.4153, 0.81, 0.9802], ["C", "2i", 0.4797, 0.7197, 0.3545], ["C", "2i", 0.498, 0.5243, 0.5761], ["N", "2i", 0.0426, 0.0403, 0.2093], ["N", "2i", 0.0988, 0.7288, 0.2178], ["N", "2i", 0.2527, 0.8648, 0.0012], ["H", "2i", 0.0036, 0.7935, 0.1709], ["H", "2i", 0.0052, 0.3722, 0.2639], ["H", "2i", 0.2211, 0.468, 0.8531], ["H", "2i", 0.3009, 0.4938, 0.5776], ["H", "2i", 0.3222, 0.2208, 0.5875], ["H", "2i", 0.4217, 0.9227, 0.2907], ["H", "2i", 0.4176, 0.3459, 0.3741], ["S", "2i", 0.1503, 0.8308, 0.5779], ["S", "2i", 0.359, 0.2668, 0.0504]], "relaxed_in": "r²SCAN+rVV10", "starting_structure": "a measured one from the Crystallography Open Database"}, "values": {"band_gap_eV": 2.29, "gap_type": "direct", "valence_top_at": "zone-boundary point k = (0, 0.5, 0)", "conduction_bottom_at": "zone-boundary point k = (0, 0.5, 0)", "least_direct_gap_eV": 2.29}, "ground_state": {"method": "r²SCAN+rVV10", "program": "dft", "energy_above_hull_meV_per_atom": 221, "band_gap_eV": 0.59, "magnetic_order": "ferromagnetic", "kind_of_order_is_decided_in_this_method": false}, "notes_on_the_results": {"notes": ["Both edges belong to the minority spin.", "The valence bands are as high at Γ, to within 0.01 eV.", "The remaining notes are on the crystal's structure and ground state.", "The magnetic order is undecided, since the lowest states are too close to rank with confidence."]}, "run_times": {"this_property": ["HSE06 single point with band energies (41 atoms, 16 k-points, bands at 7 k-points, spin-polarised): 1.8 min on 16 vCPUs (AMD EPYC)."]}}